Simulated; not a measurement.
{"formula": "Er4Rh7Ge6", "space_group": "Im-3m", "property": "vacancy", "of": {"defect": "Ge vacancy", "charge": 0}, "method": {"name": "r²SCAN supercell, relaxed in a fixed cell", "program": "our DFT code", "known_error": "In 25 pure metals the vacancy's energy was 0.3 eV from the measured one on average and up to 1.1 eV off; no alloy or metallic compound was checked, and of magnetic compounds only two oxides, whose O vacancies were 0.3 and 0.9 eV too high."}, "notes": ["It is in a supercell of 68 atoms that repeats every 11.7 Å.", "The 4f electrons of Er are held in the core, so their moments are left out, and their number can't change beside a vacancy.", "In the compound the chemical potential of Ge is at most its element's, and wherever it is lower, the vacancy costs less by as much.", "The remaining notes are on the crystal's structure and ground state.", "Er is calculated as trivalent, with its 4f electrons held in the core, so their moment and levels are left out. Its PAW file is pslibrary's, regenerated with an added f projector that was set by agreement with VASP."], "values": {"formation_energy_with_its_atom_put_in_its_element_eV": 2.77, "the_same_with_no_atom_moved_eV": 3.08, "element_as": "Ge (space group Fd-3m)", "change_of_net_moment_without_4f_moments_muB": 0.0}, "structure": {"cell": {"a": 8.298}, "sites": [["Er", "8c", 0.25, 0.25, 0.25], ["Rh", "2a", 0, 0, 0], ["Rh", "12d", 0.25, 0, 0.5], ["Ge", "12e", 0.3209, 0, 0]], "relaxed_in": "r²SCAN", "starting_structure": "a calculated one from the Materials Project"}, "ground_state": {"method": "r²SCAN", "program": "our DFT code", "energy_above_hull_meV_per_atom": 0, "magnetic_order_without_4f_moments": "none"}, "notes_on_the_results": {"notes": ["Relaxing moves the nearest atoms: 5 Rh by between 0.01 Å inwards and 0.24 Å outwards; 1 Ge by 0.03 Å inwards; 4 Er by 0.10 Å inwards.", "A learned potential (PET-OMat) gave DFT its first guess, and found no other low minimum by pushing the atoms around this vacancy."]}, "run_times": {"this_property": ["The learned potential PET-OMat, relaxations of a supercell with a vacancy (67 atoms, 1 defect position): 35 s on 16 vCPUs (AMD EPYC).", "Our DFT code, r²SCAN relaxation in a fixed cell, 2 runs (16 k-points, 4 steps): 39 s (67 atoms) and 47 s (68 atoms) on 16 vCPUs (AMD EPYC).", "Our DFT code, r²SCAN single point, 4 runs (67 atoms): from 26 s (16 k-points) to 1.9 min (5×5×5 k-mesh) on 16 vCPUs (AMD EPYC), summing to 4.0 min.", "Our DFT code, r²SCAN single point, 2 runs (17 atoms): 12 s (4×4×4 k-mesh) and 28 s (500 k-points) on 4 vCPUs (AMD EPYC).", "Together these used 98 vCPU-minutes.", "Its runs, timed or not, include those on the perfect crystal, but not any shared ones behind its element's energy."]}}